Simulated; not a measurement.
{"formula": "LuIrSi", "space_group": "Pnma", "property": "electric field gradients and quadrupole couplings", "method": {"name": "r²SCAN", "program": "dft", "known_error": "These runs use's own PAW data, which differ from the ground state's."}, "notes": ["The gradients are for atoms at rest. Vzz is the tensor's principal value of largest size. A coupling is the size of eQVzz/h, for the isotope's tabulated quadrupole moment Q (Stone, IAEA, INDC(NDS)-0833, 2021).", "Spin–orbit coupling is left out, which can move the gradients at and beside Lu and Ir. In our tests it moved some heavy elements' by next to nothing, and Bi's in Bi₂Se₃ by over half."], "caution": "Some of these results are doubtful; see the notes after them.", "structure": {"cell": {"a": 6.668, "b": 4.143, "c": 7.385}, "sites": [["Lu", "4c", 0.0063, 0.25, 0.1873], ["Ir", "4c", 0.1584, 0.25, 0.564], ["Si", "4c", 0.2948, 0.25, 0.8858]], "relaxed_in": "r²SCAN", "starting_structure": "a measured one from the Crystallography Open Database"}, "values": {"sites": {"Lu": {"Vzz_1e21_V_per_m2": -8.17, "asymmetry": 0.26, "isotope": "175Lu", "quadrupole_coupling_size_MHz": 689, "highest_NQR_line_MHz": 147}, "Ir": {"Vzz_1e21_V_per_m2": -15.6, "asymmetry": 0.8, "Vzz_axis": "at 69° to its shortest bond (to Si)", "isotope": "191Ir", "quadrupole_coupling_size_MHz": 308, "highest_NQR_line_MHz": 170}, "Si": {"Vzz_1e21_V_per_m2": 1.99, "asymmetry": 0.21}}}, "ground_state": {"method": "r²SCAN", "program": "dft", "energy_above_hull_meV_per_atom": 0, "magnetic_order": "none"}, "notes_on_the_results": {"notes": ["By Löwdin's projections in the DFT code, Ir's d orbitals hold 8.04 electrons, and dxy + dx²−y² − (dxz + dyz)/2 − dz² is −0.03, with z along the axis of Vzz. These counts move charge from anions to cations, so they compare only between sites with like neighbours, and to about 0.03 electron. A positive imbalance makes Vzz more positive, but uneven p orbitals, which aren't counted, often outweigh it.", "The gradient at Ir is less sure than the known error says.", "At Lu and Si, a coarser mesh of k-points may change the gradient by up to a quarter, or by 0.04 × 10²¹ V/m² where it is small.", "Where the asymmetry is near 1, Vzz's sign and axis say little."]}, "run_times": {"this_property": ["r²SCAN single point with electric field gradients (12 atoms, 924 k-points): 76 s on 4 vCPUs (Intel Xeon).", "r²SCAN single point with electric field gradients on a coarser k-mesh as a check (12 atoms, 450 k-points): 44 s on 4 vCPUs (Intel Xeon).", "r²SCAN single point (12 atoms, 450 k-points): 50 s on 16 vCPUs (Intel Xeon).", "Together these used 21 vCPU-minutes."]}}